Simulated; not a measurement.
{"formula": "Ca2La3NpN6", "space_group": "P-1", "property": "electric field gradients and quadrupole couplings", "method": {"name": "r²SCAN", "program": "dft", "known_error": "In our tests on 74 crystals, none a known magnet or with a U, 83 quadrupole couplings lay typically 10% from the measured ones, but small ones can be far off, and in four salts with nearly degenerate d orbitals Fe's Mössbauer splittings were mostly 1.6 to 3 times too large."}, "notes": ["The gradients are for atoms at rest. Vzz is the tensor's principal value of largest size. A coupling is the size of eQVzz/h, for the isotope's tabulated quadrupole moment Q (Stone, IAEA, INDC(NDS)-0833, 2021). A site's number counts its element's sites in the structure's order.", "Spin–orbit coupling is left out, which can move the gradients at and beside Np. In our tests it moved some heavy elements' by next to nothing, and Bi's in Bi₂Se₃ by over half.", "The gradients are those of the magnetic state, whose order, uneven filling of the orbitals or slight distortion can give a site a gradient or an asymmetry that the structure's symmetry forbids. Where it makes a site's atoms differ, the largest is given. An NQR line leaves out the hyperfine field of that order, which would split it.", "The remaining notes are on the crystal's structure and ground state.", "A partly filled 5f shell has several states in r²SCAN, and a calculation can end in one that is up to 0.1 eV per atom above the lowest, with another gap and another ranking of the magnetic orders. In our tests, r²SCAN's volumes for metals with moments on uranium, plutonium or americium ran from 6% too small to 15% too large. An order of the 5f electrons can distort a crystal far more here than it really does: in our tests it strained a cubic one by 3.5%.", "The ground state's moments on neptunium are the spins alone, without the orbital moments that spin–orbit coupling brings. The real moments on neptunium, and their order, may be quite different, and in many such metals they vanish.", "DFT can miss strong correlation in the 5f bands of neptunium, so the real states at the Fermi level may be quite different.", "r²SCAN can give a metal moments that are too large, or that the real one lacks, and can choose the wrong order."], "caution": "Some of these results are doubtful; see the notes after them.", "values": {"sites": {"Ca": {"Vzz_1e21_V_per_m2": -1.34, "asymmetry": 0.88, "isotope": "43Ca", "quadrupole_coupling_size_MHz": 1.32, "highest_NQR_line_MHz": 0.26}, "La1": {"Vzz_1e21_V_per_m2": -20.2, "asymmetry": 0.26, "isotope": "139La", "quadrupole_coupling_size_MHz": 101, "highest_NQR_line_MHz": 21.4}, "La2": {"Vzz_1e21_V_per_m2": 15.0, "asymmetry": 0.24, "isotope": "139La", "quadrupole_coupling_size_MHz": 74.9, "highest_NQR_line_MHz": 16.0}, "Np": {"Vzz_1e21_V_per_m2": null}, "N1": {"Vzz_1e21_V_per_m2": 0.56, "asymmetry": 0.56, "Vzz_axis": "at 74° to its shortest bond (to La)", "isotope": "14N", "quadrupole_coupling_size_MHz": 0.277, "highest_NQR_line_MHz": 0.247}, "N2": {"Vzz_1e21_V_per_m2": -0.49, "asymmetry": 0.96, "Vzz_axis": "at 50° to its shortest bond (to Np)", "isotope": "14N", "quadrupole_coupling_size_MHz": 0.243, "highest_NQR_line_MHz": 0.241}, "N3": {"Vzz_1e21_V_per_m2": -0.62, "asymmetry": 0.31, "Vzz_axis": "at 88° to its shortest bond (to Np)", "isotope": "14N", "quadrupole_coupling_size_MHz": 0.308, "highest_NQR_line_MHz": 0.255}}}, "structure": {"cell": {"a": 6.21, "b": 6.286, "c": 6.295, "alpha": 70.46, "beta": 60.47, "gamma": 80.17}, "sites": [["Ca", "2i", 0.3301, 0.5, 0.839], ["La", "1a", 0, 0, 0], ["La", "2i", 0.3313, 0.001, 0.3303], ["Np", "1g", 0, 0.5, 0.5], ["N", "2i", 0.0012, 0.247, 0.2722], ["N", "2i", 0.2752, 0.2928, 0.5709], ["N", "2i", 0.3127, 0.7505, 0.1088]], "relaxed_in": "r²SCAN", "starting_structure": "a calculated one from the Alexandria database"}, "ground_state": {"method": "r²SCAN", "program": "dft", "energy_above_hull_meV_per_atom": 39, "magnetic_order": "ferromagnetic", "kind_of_order_is_decided_in_this_method": false}, "notes_on_the_results": {"notes": ["In 10²¹ V/m², Vzz comes out as +13.1 (asymmetry 0.87) at Np. That isn't given as a value, since the f shell may be partly filled, and this calculation can't be relied on for which of its orbitals are filled.", "By Löwdin's projections, N1's p orbital along the axis of Vzz holds 1.37 electrons, and the two across it 1.39 each on average; N2's p orbital along the axis of Vzz holds 1.36 electrons, and the two across it 1.36 each on average; N3's p orbital along the axis of Vzz holds 1.41 electrons, and the two across it 1.37 each on average. These counts move charge from anions to cations, so they compare only between sites with like neighbours, and to about 0.03 electron. In our tests an imbalance of under 0.2 electron followed the gradient poorly.", "At Ca, La1 and La2, a coarser mesh of k-points may change the gradient by up to a quarter, or by 0.04 × 10²¹ V/m² where it is small.", "Where the asymmetry is near 1, Vzz's sign and axis say little.", "The remaining notes are on the crystal's structure and ground state.", "The crystal's relaxation began in space group C2/m with 12 atoms in the primitive cell, and didn't keep that symmetry.", "The magnetic order is undecided, since the lowest states are too close to rank with confidence.", "The ground state's bands, in r²SCAN, touch or overlap only slightly, and that functional can close a real gap."]}, "run_times": {"this_property": ["r²SCAN single point with electric field gradients, 2 runs (24 atoms, spin-polarised): 7.0 min (256 k-points) and 8.1 min (500 k-points) on 16 vCPUs (Intel Xeon).", "r²SCAN single point (24 atoms, 256 k-points, spin-polarised): 6.0 min on 16 vCPUs (Intel Xeon).", "Together these used 5.6 vCPU-hours."]}}